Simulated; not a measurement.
{"formula": "SbTeAt", "space_group": "C2/m", "property": "effective masses", "method": {"name": "r²SCAN+rVV10 without spin–orbit coupling or phonons, as the bare bands' conductivity masses, averaged over each edge's carriers at 300 K", "program": "The DFT code and BoltzTraP2 26.3.1", "known_error": "In our tests on two lead chalcogenides, of whose gaps spin–orbit coupling takes much, masses without it were about four times the measured ones or more."}, "notes": ["A carrier's mass is the harmonic mean over directions.", "The distance to the next band is the least at one k-point, among the states within 0.1 eV of the edge.", "Coordinates of k are in the reciprocal axes of the conventional cell.", "The remaining notes are on the crystal's structure and ground state.", "Nearly all the compounds of At from which the hull is built are copies of like elements' compounds, so a missing competing phase is likelier than usual.", "Spin–orbit coupling, left out unless a result names it, is strong in At. In our r²SCAN tests it raised four astatides' formation energies by 0.2 eV per At atom, lowered KAtF₄'s by as much, and narrowed the astatides' gaps by up to 0.9 eV.", "The ground state's two gaps alone don't show whether spin–orbit coupling has inverted the bands.", "Without spin–orbit coupling, a narrow gap in r²SCAN+rVV10 of a compound of Sb, Te, Hg or Tl can be too wide as well as too narrow.", "With spin–orbit coupling a gap in r²SCAN+rVV10 is usually too narrow, unless the bands are inverted, so it needn't be nearer the real one than the gap without."], "caution": "Some of these results are doubtful; see the notes after them.", "values": {"electron_mass_mₑ": 0.23, "electron_masses_by_direction_mₑ": {"along b": 0.15, "at 9° from the normal to the ab plane": 0.18, "at 9° from a": 1.0}, "electron_density_of_states_mass_mₑ": 0.44, "effective_density_of_conduction_states_at_300_K_per_cm3": 7.3e+18, "conduction_bottom_at": "near k = (0.2, 0, 0.4)", "distance_to_the_next_conduction_band_eV": 0.84, "hole_mass_mₑ": 0.58, "hole_masses_by_direction_mₑ": {"along b": 0.36, "at 8° from a": 0.49, "at 8° from the normal to the ab plane": 2.6}, "hole_density_of_states_mass_mₑ": 1.9, "effective_density_of_valence_states_at_300_K_per_cm3": 6.4e+19, "valence_top_at": "near k = (0.06, 0.2, 0.14)", "distance_to_the_next_valence_band_eV": 0.03}, "structure": {"cell": {"a": 14.016, "b": 4.291, "c": 9.506, "beta": 129.27}, "sites": [["Sb", "4i", 0.1331, 0, 0.258], ["Te", "4i", 0.1768, 0, 0.5931], ["At", "4i", 0.4153, 0, 0.1334]], "relaxed_in": "r²SCAN+rVV10", "starting_structure": "a guess, made by putting other elements into another crystal's structure, with its cell estimated from like compounds, by learned potentials and a fit to DFT's volumes"}, "ground_state": {"method": "r²SCAN+rVV10", "program": "dft", "energy_above_hull_meV_per_atom": 0, "magnetic_order": "none"}, "notes_on_the_results": {"notes": ["Spin–orbit coupling, which is left out, takes much of HSE06's gap, so the real masses may be far from these, and even several times lighter.", "Spin–orbit coupling may invert these bands, which would make these masses false."]}, "run_times": {"this_property": ["r²SCAN+rVV10 single point with band energies, 3 runs (6 atoms, 120 k-points): from 28 s (bands at 15 k-points) to 40 s (bands at 72 k-points) on 4 vCPUs (Intel Xeon), summing to 98 s.", "r²SCAN+rVV10 single point with band energies, 4 runs (6 atoms, 120 k-points): from 21 s (bands at 238 k-points) to 32 s (bands at 276 k-points) on 16 vCPUs (Intel Xeon), summing to 1.9 min.", "BoltzTraP2, band interpolation and Boltzmann transport (6 atoms, 3 bands, 561 irreducible k-points): 24 s on 4 vCPUs (AMD EPYC).", "Together these used 38 vCPU-minutes."]}}